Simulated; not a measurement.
{"formula": "CaH2", "space_group": "Pnma", "property": "an error bar on a formation energy", "method": {"name": "BEEF-vdW's ensemble, starting from the crystal as relaxed in r²SCAN", "program": "VASP 6.6.1", "settings": {"compare": "elements"}, "run_in": "BEEF-vdW", "as_run": ["Energies in BEEF-vdW, by VASP. Each spread is one standard deviation over its ensemble of functionals, with the structures and densities held.", "The crystal was relaxed again in BEEF-vdW, and its volume grew by 3.6%."], "by_quantity": ["formation energy: BEEF-vdW, with its ensemble's spread"], "in_general": "The crystal, its elements and competing phases are relaxed in BEEF-vdW, which has an ensemble of variants (Wellendorff et al., 2012). All variants are GGAs with the same dispersion, so their spread misses shared errors. Of our 124 nonmagnetic compounds, 65% had a measured enthalpy within one spread. BEEF-vdW's formation enthalpies averaged 0.18 eV per atom too shallow for insulators, 0.12 for carbides, nitrides and borides, and about right for intermetallics. VASP gives the energies, their parts, forces and stresses, and ASE makes the ensemble's members from the parts. Our own scripts step the structures to their minima, take differences between phases, and work out the members' spread and shares."}, "notes": ["Energies in BEEF-vdW, by VASP. Each spread is one standard deviation over its ensemble of functionals, with the structures and densities held.", "It wasn't set against any competing phase."], "values": {"formation_energy_in_BEEF-vdW_in_eV_per_atom": -0.576, "spread_of_the_formation_energy_over_BEEF-vdW's_ensemble_in_eV_per_atom": 0.167}, "structure": {"cell": {"a": 5.888, "b": 3.555, "c": 6.759}, "sites": [["Ca", "4c", 0.2392, 0.25, 0.1111], ["H", "4c", 0.3557, 0.25, 0.4278], ["H", "4c", 0.4737, 0.25, 0.8238]], "relaxed_in": "r²SCAN", "starting_structure": "a measured one from the Crystallography Open Database"}, "notes_on_the_results": {"notes": ["The crystal was relaxed again in BEEF-vdW, and its volume grew by 3.6%.", "Formation energy: −0.576 eV per atom, with a spread of 0.167, from fcc Ca (space group Fm-3m) and H₂ molecules."], "on_the_method": {"uncertainty_of_the_calculation": {"formation energy": "0.17 eV per atom"}}}, "run_times": {"this_calculation": ["VASP, BEEF-vdW single point, 2 runs (12 atoms): 39 s (45 k-points, light settings) and 45 s (144 k-points) on 16 vCPUs (AMD EPYC).", "The learned potential PET-OMat, finite-difference Hessian to precondition DFT's relaxation (12 atoms): 11 s on 4 vCPUs (AMD EPYC).", "VASP, BEEF-vdW relaxation (12 atoms, 45 k-points, 3 steps): 73 s on 16 vCPUs (AMD EPYC).", "VASP, BEEF-vdW single point with its error ensemble, 3 runs: from 15 s (1 atom, 14×14×14 k-mesh) to 2.4 min (2 atoms, 1 k-point) on 16 vCPUs (AMD EPYC), summing to 3.6 min.", "Together these used 1.7 vCPU-hours."]}}